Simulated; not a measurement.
{"material": "amorphous La₃₁Zr₃₁Y₂₀Ta₁₈ oxide", "nominal_atomic_percent": {"La": 10.93, "O": 64.73, "Ta": 6.35, "Y": 7.05, "Zr": 10.93}, "how_its_cells_were_made": "The learned potential PET-MAD-S 1.6 cooled 6 melts of about 99 atoms (starting temperature 4000 to 4300 K) at 87 to 260 K/ps, with its pressure corrected to DFT's, to 45% of their starting temperature, and then to 300 K in a few ps. VASP, in r²SCAN+rVV10 without spin, then relaxed each glass's atoms and volume at 0 K. Springs kept the hot anions from pairing. So fast a quench leaves more disorder than a real glass has, and the composition may really crystallise or unmix.", "cells": 6, "density": {"method": "The volume that VASP's r²SCAN+rVV10 gave after the learned potential's quench.", "known_error": "It was 4% from the measured density (root mean square) in 45 oxide glasses and dense films.", "g_per_cm3": 6.21}, "thermal_conductivity": {"method": "Calculated by the harmonic theory of Allen and Feldman, in r²SCAN+rVV10 without spin, by our plane-wave PAW DFT code. That relaxed each cell's atoms again at its volume, to 0.003 eV/Å, and found its force constants by perturbation theory, at 500 eV and Γ. They were interpolated to 4×4×4 wavevectors, with the long-ranged forces of the Born charges. A mode's diffusivity sums its couplings to the others by the heat flux, and we gave that sum's delta function a Gaussian's standard deviation of 1 meV, which is four spacings of the lower half of the modes. The modes have Bose–Einstein statistics, and the structure is frozen at every temperature. Anharmonicity, the long free paths of sound waves, any electrons' heat and a film's interfaces are left out.", "known_error": "It usually reads low, and it failed its check on films. For about 55 bulk oxide glasses at room temperature, it gave a median 0.8 of the measured value, and 0.65 to 1.1 for eight in ten. About a quarter of those were measured as diffusivities, which we multiplied by our own heat capacities. For 19 oxide and nitride films the median was 0.8 too, but that range was 0.5 to 1.6, and it predicted the changes between one laboratory's films no better than assuming none. In–Zn and In–Ga–Zn oxides read 0.45 to 0.75, and no oxide of Hf or Zr could be checked. Other temperatures are nearly unchecked, and the cold values can be much lower still, as Si₃N₄'s was at 100 K.", "numerical_tests": "In tests on three to fourteen oxide cells each, other k-points, a higher cutoff or HSE06 moved the value at 300 K by under 2%. Twice the atoms moved Al₂O₃'s by 2%, and SiO₂'s by −1 ± 8%. VASP's force constants, with our own sum, agreed within 3% in two cells.", "at_300_k_w_per_m_k": 0.797, "its_standard_error_over_the_cells": 0.01, "by_cell_at_300_k_w_per_m_k": {"1": 0.759, "2": 0.812, "3": 0.783, "4": 0.817, "5": 0.782, "6": 0.826}, "thermal_diffusivity_at_300_k_mm2_per_s": 0.347, "by_temperature_w_per_m_k": {"100 K": 0.417, "150 K": 0.567, "200 K": 0.673, "250 K": 0.746, "300 K": 0.797, "400 K": 0.858, "500 K": 0.892, "600 K": 0.911}}, "minimum_thermal_conductivity": {"method": "Cahill and Pohl's formula, for comparison, with the speeds of sound from Voigt's averages of VASP's r²SCAN+rVV10 elastic constants. For those a learned potential proposed how the ions follow a strain.", "known_error": "For about 75 oxides and nitrides, the value at 300 K was a median 1.0 times the measured one, and 0.7 to 1.6 for eight in ten. Such cells' Young's moduli average about a fifth under the measured ones, so the speeds are probably a tenth low.", "longitudinal_and_transverse_speeds_km_per_s": [4.98, 2.59], "at_300_k_w_per_m_k": 0.87, "at_high_temperature_w_per_m_k": 0.96}, "thermodynamics": {"method": "Our harmonic sums over the same r²SCAN+rVV10 modes of our DFT code, at constant volume.", "known_error": "They weren't checked against measurements. They leave out anharmonicity, expansion, the glass transition and the configurational entropy.", "heat_capacity_j_per_g_k": {"100 K": 0.165, "150 K": 0.242, "200 K": 0.3, "250 K": 0.341, "300 K": 0.37, "400 K": 0.406, "500 K": 0.426, "600 K": 0.438}, "vibrational_entropy_at_300_k_j_per_k_and_mole_of_atoms": 21.9, "zero_point_energy_mev_per_atom": 61.7}, "vibrations": {"method": "Our sums over the same harmonic r²SCAN+rVV10 modes and Allen–Feldman diffusivities of our DFT code, with the cells pooled. A participation ratio is 1 where all atoms share a mode's energy equally.", "known_error": "They weren't checked against measurements. In four cells of various glasses, VASP's wavenumbers agreed within about 5 cm⁻¹ (root mean square). So small a cell describes the lowest band poorly, and overstates a localised mode's participation ratio.", "columns": ["per cent of the modes", "their mean diffusivity in mm²/s", "per cent of the conductivity at 300 K", "their mean participation ratio at Γ", "per cent of the infrared intensity at Γ, by the Born charges of every cell"], "by_wavenumber_per_cm": {"0 to 50": [2.2, 0.793, 6.3, 0.19, 0.2], "50 to 100": [9.0, 0.493, 16.0, 0.24, 1.4], "100 to 150": [10.6, 0.414, 15.6, 0.31, 3.0], "150 to 200": [9.8, 0.354, 11.9, 0.37, 5.8], "200 to 250": [9.3, 0.298, 9.2, 0.41, 8.0], "250 to 300": [8.7, 0.28, 7.8, 0.39, 12.5], "300 to 350": [8.2, 0.285, 7.0, 0.36, 16.1], "350 to 400": [7.5, 0.295, 6.2, 0.34, 12.8], "400 to 450": [7.3, 0.288, 5.5, 0.32, 10.7], "450 to 500": [6.1, 0.291, 4.3, 0.3, 7.1], "500 to 550": [5.3, 0.292, 3.4, 0.27, 7.3], "550 to 600": [4.7, 0.28, 2.7, 0.25, 6.4], "600 to 650": [3.4, 0.283, 1.7, 0.24, 3.3], "650 to 700": [3.2, 0.284, 1.5, 0.22, 2.7], "700 to 750": [2.0, 0.25, 0.7, 0.15, 1.2], "750 to 800": [1.5, 0.08, 0.2, 0.1, 0.8], "800 to 850": [1.1, 0.032, 0.0, 0.06, 0.5], "850 to 900": [0.3, 0.018, 0.0, 0.03, 0.3]}}, "dielectric_response": {"method": "Perturbation theory in r²SCAN+rVV10 by our DFT code, on a shifted 2×2×2 mesh, with the ions' part from the harmonic modes at Γ. One soft mode can dominate that part in a cell, so these are medians over every cell.", "known_error": "These weren't themselves checked against measurements. In 356 oxide cells both constants were a median 2% above those of a method in VASP, whose static constant erred by about 25% against measured oxides. That one was 1.6 to 1.8 times too high for five of nine films with much La or Zr, and only 0.4 to 0.6 of the four highest measured constants, those of Nb₂O₅, SrTa₂O₆, LaLuO₃ and a bismuth borate.", "electronic_dielectric_constant": 4.3, "static_dielectric_constant": 23.5, "mean_born_charges_e": {"La": 4.25, "O": -2.52, "Ta": 5.62, "Y": 3.86, "Zr": 4.92}}, "notes_on_the_results": {"remarks": ["2 of the 6 melts showed Bragg peaks at first, and ended amorphous only when cooled again, faster."]}, "run_times": ["r²SCAN+rVV10 relaxation, perturbation theory with a field and Allen–Feldman sums in our DFT code, 6 runs (96 to 100 atoms): 599 to 840 s each on 16 vCPUs (AMD EPYC)."]}